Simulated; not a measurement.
{"formula": "Nd4Si2O7S3", "space_group": "I4_1/amd", "property": "refractive index and optical absorption", "method": {"name": "r²SCAN by independent particles, moved to HSE06's gap, without excitons, local fields, phonons or spin–orbit coupling", "program": "our DFT code", "known_error": "We have no test with 4f electrons held in the core, and in our tests on 54 other crystals with direct gaps over 1.2 eV, it missed the refractive index measured below the gap by 3% on average."}, "notes": ["The 4f electrons of Nd are held in the core, so every transition from or to them is missing, and the real crystal can absorb light below these onsets.", "The onsets share the error of HSE06's gap. In our tests on six semiconductors with 4f electrons in the core, HSE06's gap was narrower than the measured one, mostly an edge of absorption, by 0.35 eV on average and by up to 0.6.", "The remaining notes are on the crystal's structure and ground state.", "Nd is calculated as trivalent, with its 4f electrons held in the core, so their moment and levels are left out. Its PAW file is pslibrary's, regenerated with an added f projector that was set by agreement with VASP.", "The gap in r²SCAN is usually too narrow, but the 4f levels that are left out, above all Pr's and Tb's, can really lie inside a wide gap, and make the real one narrower still."], "values": {"refractive_index_at_long_wavelengths": 2.17, "electronic_permittivity": 4.7, "refractive_index_at_589_nm": 2.24, "birefringence_at_long_wavelengths": 0.007, "birefringence_at_589_nm": 0.005, "abbe_number": 21, "onset_of_direct_absorption_at_1_per_μm_eV": 3.89, "onset_above_band_gap_eV": 0.28, "onset_of_direct_absorption_at_10_per_μm_eV": 4.31, "direct_absorption_at_589_nm_per_μm": 0, "efficiency_of_an_ideal_solar_cell_0.5_μm_thick_by_direct_absorption_percent": 0.2}, "structure": {"origin_choice": 2, "cell": {"a": 11.975, "c": 14.17}, "sites": [["Nd", "16g", 0.1714, 0.4214, 0.875], ["Nd", "16h", 0, 0.0126, 0.3423], ["Si", "16h", 0, 0.1257, 0.0973], ["O", "8e", 0, 0.25, 0.1452], ["O", "16h", 0, 0.0232, 0.1741], ["O", "32i", 0.1186, 0.1094, 0.0433], ["S", "4a", 0, 0.75, 0.125], ["S", "4b", 0, 0.25, 0.375], ["S", "16f", 0.3512, 0, 0]], "relaxed_in": "r²SCAN", "starting_structure": "a calculated one from the Materials Project"}, "ground_state": {"method": "r²SCAN", "program": "our DFT code", "energy_above_hull_meV_per_atom": 0, "magnetic_order_without_4f_moments": "none"}, "notes_on_the_results": {"notes": ["Every transition is moved up by 0.54 eV, which makes the least direct gap 3.61 eV, as in HSE06. That is also its band gap.", "The transition across r²SCAN's least direct gap, at Γ, is forbidden or nearly so: its Kane energy 2|p|²/m is under 0.01 eV. The first transition at that point whose mean Kane energy is 1 eV or more lies 0.73 eV higher.", "Some polarisation reaches 1 per μm at 3.81 eV, and at 3.97 eV all of them do, a spread of 0.17 eV. By axis, it is first reached at 3.97 eV across c and 3.81 eV along c.", "Up to 11 eV, the mean ε₂, smoothed by 0.1 eV, has a peak of 6.2 at 6.3 eV."]}, "run_times": {"this_property": ["Our DFT code, HSE06 single point with band energies (64 atoms, 2×2×2 k-mesh, bands at 2 k-points): 6.1 min on 32 vCPUs (AMD EPYC).", "Our DFT code, r²SCAN single point with independent-particle optics (64 atoms, 16 k-points, 511 bands, k·p interpolation between the k-points): 98 s on 16 vCPUs (AMD EPYC).", "Our DFT code, r²SCAN single point with independent-particle optics (64 atoms, 16 k-points, 1 k-point for the optics, 184 empty bands): 38 s on 16 vCPUs (AMD EPYC).", "Together these used 3.8 vCPU-hours."]}}